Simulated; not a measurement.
{"film": "amorphous In–Zn oxide (In:Zn = 1:1)", "defect": "an oxygen vacancy", "method": "Plane-wave PAW DFT in VASP 6.6.1, with the potentials In_d, Ga_d_GW, Zn, O and H, at 450 eV, in a periodic amorphous cell of about 72 metal atoms, made self-consistent at the one k-point (¼, ¼, ¼). Each run begins with a rough one in PBEsol, which in a charged cell gives a BRMIX warning, as it starts from neutral atoms. Every run is a single point at a structure that r²SCAN relaxed in our DFT code, in a cell that a learned potential had quenched. A defect's structure is a minimum from a search about one site. It needn't be the lowest there, nor its charge the stable one. The cell has one defect for about 100 O, and a uniform background cancels any charge. Its O are matched to the perfect film's by the least movement, which also names any vacant site, and a distance from the defect is from the nearest of that site and its H. r²SCAN and LAK are meta-GGAs, and HSE06 is a screened hybrid. A shift is a core electron's binding energy, as XPS sees it, less its element's mean in the perfect cell. An initial-state shift has no hole, and is that of the depth of r²SCAN's 1s level, for the metals too. A shift with the hole comes from the cost in total energy of taking an electron from one atom's O 1s, In 3d, Ga 2p or Zn 2p shell and out of the cell, while the valence electrons relax, without spin, and the atoms and the other core electrons are held. That cost less the 1s level's depth is set against its mean over eight O, or two atoms of that metal, drawn at random from the perfect cell, and the difference is added to the initial-state shift. A defect's cell is aligned with the perfect one on the levels of the half of the atoms that lie furthest from the defect. The atoms described are any hydroxyl's O, the nearest metal to any H on metal and, where electrons are trapped, the nearby metal or pair of metals whose spheres gain most s electrons in r²SCAN. Beside an H, those must also match the metals that hold the electrons in our DFT code. If that leaves no O or no metal, the most changed one is added, which is that within 4 Å whose 1s level the defect moves most, up or down. In, Ga and Zn count as bonded to O within 2.65, 2.35 and 2.5 Å, and to H within 2.45, 2.2 and 2.25, and H to O within 1.3.", "film's_making": "The film is modelled by 7 cubic, periodic and stoichiometric cells of 162 atoms, with no surface and no hydrogen of their own. A learned potential cooled each from a melt, at 10 K/ps from 1,900 to 700 K, at no pressure. 5 more of this film's cells were dropped for beginning to crystallise. r²SCAN relaxed the cells to zero pressure, though a cube keeps a shear stress of about 1 GPa, and aged them: it put a vacancy (neutral, and +2) or a proton at each O, or a hydride beside each metal atom, relaxed, undid that and relaxed again, and kept any form that was over 0.04 eV lower with no O–O or metal–metal bond. A wider search can still find lower ones. A sputtered or ALD film isn't made so, and its structure may differ.", "known_errors": "An initial-state shift can have the wrong sign beside a defect: in our first 450 or so defects, r²SCAN's hole added 0.4 to 1.0 eV at a hydroxyl, and took 0.3 to 1.0 eV from a metal with trapped electrons, 0.2 ± 0.1 from a hydride's metal and 0.1 ± 0.2 from an O beside a vacancy. Beside a charged defect that was alone, with no free carriers, the shifts would be roughly 0.2 eV higher for each positive charge and lower for each negative one, which can be 100% of them, and that isn't added. The few drawn atoms leave the zero of the shifts with a hole unsure by about 0.04 eV, or 8% of a shift of 0.5 eV. In five defects' cells, a cutoff of 600 eV or four k-points moved r²SCAN's shifts by at most 0.01 eV, or 2% of their mean size. Between gases, such shifts were within about 5% of those of PySCF with all electrons, though each metal had only two or three gases. No larger cell was tried, and no second code has repeated a film.", "lab_check": "Against hydroxyls' measured O 1s shifts in eight crystalline hydroxides and oxyhydroxides, r²SCAN's were 14% (0.16 eV) off on average, mostly too small, which passes our bar of 25%. LAK's and HSE06's were 12% off. In amorphous InGaZnO₄, ZnGa₂O₄ and ZnAl₂O₄, seven separations of O 1s from a metal's line, less the same in that metal's own oxide, were 92% (0.23 eV) off in r²SCAN, which misses that bar, though the sources themselves scatter by 0.1 to 0.3 eV. The shifts of metal–metal bonds in GaSe and InSe had the right sign and were 33% too small, but are too few for a test. No shift at a vacancy or a hydride was checked.", "series": "XPS shifts: oxygen vacancies in amorphous In–Zn oxide (In:Zn = 1:1)", "cell": {"name": "cell 3, site 123", "atoms_with_no_defect": "In36 Zn36 O90", "side_Å": 12.68, "film's_density_g/cm³": 6.32}, "charge": "+2", "metals_about_the_vacant_site_in_the_perfect_film": "InZn3", "atoms_within_4_Å_of_the_defect_or_described_below,_by_their_numbers_in_this_cell,_xyz_in_Å": "the vacant site: 0.00 0.00 0.00; Zn 40: 1.11 -0.57 1.89; Zn 49: -0.16 -2.25 -0.36; Zn 62: 1.94 1.50 -0.31; In 19: -1.36 1.68 1.23; O 120: 0.78 2.27 1.02; O 118: -0.57 0.26 2.61; O 76: 2.53 -1.15 0.60; O 112: 1.13 -1.85 -1.91; O 82: 0.41 -2.36 1.68; Zn 38: -2.85 -0.43 -0.81; O 83: -2.08 -2.17 -0.60; O 132: -2.98 0.32 1.01; O 103: 1.11 2.32 -1.96; O 98: -1.55 2.86 -0.49; O 125: -2.33 0.65 -2.30; In 27: -0.87 2.13 -2.50; O 100: 3.22 0.59 -1.42; In 18: 3.19 -1.56 -1.36; In 28: -2.55 -0.64 2.88; O 136: -0.02 0.40 -3.89", "atoms": [{"line": "O 1s of atom 82", "is": "the most changed O within 4 Å", "neighbours_(and_how_many_O_each_metal_has)": "Zn at 1.93 Å (4 O), In at 2.08 Å (5 O), Zn at 2.12 Å (4 O), In at 2.24 Å (6 O)", "from_the_defect_Å": 2.93, "in_the_perfect_film": "Zn at 1.93 Å (5 O), In at 1.99 Å (5 O), In at 2.11 Å (6 O)", "moved_from_there_Å": 0.36, "initial-state_shift_in_r²SCAN_eV": 0.21, "of_which_the_change_from_the_perfect_film_eV": 0.99, "shift_with_the_hole_eV": {"r²SCAN": 0.14, "LAK": 0.14, "HSE06": 0.17}}, {"line": "Zn 2p of atom 40", "is": "the most changed metal within 4 Å", "neighbours": "O at 1.93, 1.96, 2.00 and 2.01 Å; nearest metal Zn at 2.79 Å", "from_the_defect_Å": 2.26, "in_the_perfect_film": "O at 1.93, 1.97, 2.02, 2.13 and 2.13 Å; nearest metal Zn at 2.87 Å", "moved_from_there_Å": 0.29, "initial-state_shift_in_r²SCAN_eV": 0.56, "of_which_the_change_from_the_perfect_film_eV": 1.2, "shift_with_the_hole_eV": {"r²SCAN": 0.33, "LAK": 0.31, "HSE06": 0.37}}], "other_atoms_within_4_Å": {"columns": "the atom (and its neighbours), its distance from the defect in Å, its initial-state shift in r²SCAN, and the change in that from the perfect film, in eV", "rows": ["Zn 49 (4 O) 2.28 0.58 0.75", "Zn 62 (4 O) 2.47 0.87 0.84", "In 19 (5 O, was 6 O) 2.49 0.31 0.63", "O 120 (In2Zn2) 2.61 0.55 0.65", "O 118 (In2Zn2) 2.68 0.80 0.85", "O 76 (In3Zn) 2.84 -0.09 0.53", "O 112 (InZn3) 2.89 0.32 0.39", "Zn 38 (4 O) 3.00 -0.04 0.05", "O 83 (InZn3, was In2Zn2) 3.06 0.44 0.47", "O 132 (In2Zn2) 3.16 0.35 0.25", "O 103 (InZn3) 3.23 0.01 0.16", "O 98 (In3Zn) 3.29 0.46 0.29", "O 125 (In2Zn, was In2Zn2) 3.33 -0.13 0.30", "In 27 (6 O) 3.39 0.00 0.20", "O 100 (InZn3) 3.56 0.01 0.17", "In 18 (5 O) 3.80 -0.02 0.32", "In 28 (5 O) 3.90 0.26 0.23", "O 136 (In3Zn) 3.91 -0.43 0.03"]}, "initial-state_shifts_in_r²SCAN_of_the_cell's_89_O": {"mean_change_from_the_perfect_film_of_the_12_within_4_Å_eV": 0.42, "greatest_eV": {"here": 0.8, "at_the_same_sites_in_the_perfect_film": 0.83}, "number_over_+0.8_eV": {"here": 0, "at_the_same_sites_in_the_perfect_film": 1}}, "rough_addition_to_the_shifts_beside_the_defect_if_it_were_alone,_with_no_background_or_free_carriers,_as_a_point_charge_in_the_film's_calculated_static_permittivity_eV": 0.36, "mean_seconds_for_one_hole_on_16_vCPUs,_with_the_last_two_starting_from_r²SCAN's_orbitals": {"the start in PBEsol": 221, "r²SCAN": 567, "LAK": 582, "HSE06": 2258}, "run_times": ["r²SCAN ground state, with core levels and field gradients, in VASP, 2 runs (161 to 162 atoms): 647 to 900 s each on 16 vCPUs (AMD EPYC).", "single points with a core hole in r²SCAN, then LAK, then HSE06, in VASP, 2 runs (161 atoms): 2,478 to 4,783 s each on 16 vCPUs (AMD EPYC, Intel Xeon).", "LAK ground state, with core levels and field gradients, in VASP (161 atoms): 1,051 s on 16 vCPUs (Intel Xeon).", "HSE06 ground state, with core levels and field gradients, in VASP (161 atoms): 2,159 s on 16 vCPUs (Intel Xeon)."]}